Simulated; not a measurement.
{"material": "amorphous B₄₀Mo₃₁W₁₉Si₁₀", "nominal_atomic_percent": {"B": 40.0, "Mo": 31.0, "Si": 10.0, "W": 19.0}, "how_its_cells_were_made": "The learned potential PET-MAD-S 1.6 cooled 6 melts of about 100 atoms (starting temperature 4000 to 4500 K) at 110 to 120 K/ps, with its pressure corrected to DFT's, to 45% of their starting temperature, and then to 300 K in a few ps. VASP, in r²SCAN at one k-point, without spin, then relaxed each glass's atoms and volume at 0 K. So fast a quench leaves more disorder than a real glass has, and the composition may really crystallise or unmix.", "cell": "Number 2 of 6. One cell's values scatter about the glass's.", "atoms_in_the_cell": {"B": 40, "Mo": 31, "Si": 10, "W": 19}, "structure": {"method": "A learned potential's quench, relaxed in r²SCAN by VASP.", "cubic_cell_side_angstrom": 10.521, "positions_angstrom": {"B": [[6.44, 3.79, 1.31], [0.67, 1.02, 3.79], [6.61, 4.06, 10.0], [3.98, 7.97, 6.82], [8.7, 4.04, 6.93], [9.71, 2.64, 7.52], [9.63, 6.18, 9.92], [4.9, 9.86, 4.48], [6.12, 5.87, 9.89], [2.68, 4.49, 9.08], [3.31, 2.78, 9.1], [5.98, 1.98, 3.85], [3.75, 8.75, 5.21], [9.25, 9.64, 9.02], [2.46, 8.79, 2.49], [7.2, 0.95, 3.09], [7.01, 9.76, 6.84], [1.14, 5.18, 5.95], [2.98, 10.36, 2.04], [9.73, 4.47, 10.19], [8.19, 9.51, 5.54], [9.99, 9.2, 5.67], [3.91, 4.43, 4.86], [0.6, 0.01, 5.32], [0.03, 2.75, 3.62], [6.94, 7.89, 1.33], [8.89, 2.33, 6.02], [7.64, 3.39, 5.57], [4.81, 1.05, 4.87], [9.49, 8.99, 2.65], [1.87, 4.25, 1.64], [4.08, 5.55, 3.6], [6.83, 4.42, 6.87], [7.62, 6.97, 2.63], [5.43, 9.08, 9.77], [6.51, 2.09, 1.85], [0.9, 2.73, 7.93], [4.75, 0.13, 9.14], [5.94, 7.51, 10.51], [8.86, 5.69, 3.02]], "Mo": [[4.89, 0.66, 2.54], [5.05, 5.87, 6.14], [0.82, 10.18, 1.85], [0.15, 4.75, 7.93], [4.85, 3.53, 2.88], [5.03, 4.51, 8.46], [9.47, 0.35, 7.03], [1.24, 5.68, 10.42], [3.92, 6.41, 10.14], [6.81, 5.36, 4.1], [8.51, 8.2, 7.35], [2.8, 3.93, 6.78], [2.73, 6.67, 5.17], [7.15, 1.04, 5.43], [3.35, 8.94, 8.93], [1.89, 9.09, 6.67], [5.44, 5.94, 1.78], [0.31, 7.77, 8.81], [2.32, 1.08, 7.79], [4.76, 10.16, 6.8], [9.2, 0.15, 3.91], [0.7, 2.29, 5.78], [8.15, 7.84, 9.91], [7.94, 5.31, 8.66], [3.62, 3.98, 0.54], [7.93, 3.07, 3.19], [10.01, 7.26, 1.52], [4.43, 8.62, 1.28], [8.81, 9.96, 0.74], [6.88, 9.22, 3.11], [5.85, 7.53, 8.19]], "Si": [[3.2, 2.42, 4.79], [7.69, 6.21, 6.3], [10.0, 1.69, 1.75], [1.88, 8.22, 0.36], [4.82, 1.94, 7.88], [0.3, 7.08, 6.31], [0.38, 6.22, 3.64], [6.34, 10.29, 0.75], [9.48, 1.28, 9.36], [4.58, 7.57, 3.57]], "W": [[2.71, 0.11, 4.39], [2.58, 6.42, 7.85], [8.87, 7.54, 4.47], [7.45, 2.54, 8.1], [5.48, 2.1, 10.39], [6.23, 8.26, 5.43], [8.31, 2.8, 0.29], [0.88, 10.24, 9.54], [7.95, 5.48, 0.94], [1.84, 4.32, 3.96], [2.45, 6.52, 2.2], [7.05, 0.01, 8.88], [2.1, 2.09, 2.36], [0.8, 8.57, 3.99], [10.26, 4.24, 1.97], [9.63, 4.52, 4.9], [1.07, 2.85, 10.15], [3.08, 0.89, 0.07], [5.43, 3.12, 5.75]]}}, "density": {"method": "The volume that VASP's r²SCAN gave after the learned potential's quench.", "known_error": "Against 31 measured amorphous metals it was 3% high on average, and its root-mean-square error in a change was 9%.", "g_per_cm3": 10.2}, "resistivity": {"method": "Calculated by the Kubo–Greenwood formula, in r²SCAN without spin, by our plane-wave PAW DFT code, at 500 eV on a shifted 3×3×3 mesh. The formula's delta function is broadened to a half-width of 0.1 eV at 1/e of its height. The conductivity is averaged over the axes. The structure is VASP's relaxed one, with no thermal motion, so the temperature enters only by the Fermi function. Spin–orbit coupling, localisation beyond the cell, and a real sample's impurities, voids and surfaces are left out.", "known_error": "It narrowly missed our bar on 93 measured amorphous metals with under 40% of Mn, Fe and Co. It was about 10% low on average, and the root-mean-square error of the logarithm was 26% (32% among films), against 53% for one constant. By a split made afterwards, the 71 that are based on transition metals give 21% against 28%, with 83% of clearly different pairs in the right order, where our bar is 85%. All ten that measure over 300 µΩ cm came out at 0.4 to 0.7 of that. Only one of the 93 held nitrogen, and none was a boride or phosphide of an early transition metal.", "cautions": ["Some of these results are doubtful; see the notes after them."], "at_300_k_microohm_cm": 185.0, "at_other_broadenings_microohm_cm": {"0.05 eV": 217.0, "0.2 eV": 176.0, "0.4 eV": 160.0}, "notes_on_the_results": {"cautions": ["In this cell, the program found no broadening at which the conductivity is level at 300 K.", "Among the checked alloys that were calculated at 100 to 200 µΩ cm, one constant did as well as this method (22%), so a small difference from another such alloy may not be real."]}}, "density_of_states": {"method": "Our sums over the same levels, in r²SCAN without spin, by our plane-wave PAW DFT code, each broadened by exp(−x²/s²) with s = 0.15 eV, and counting both spins.", "known_error": "It wasn't checked against measurements. A measured Sommerfeld coefficient is larger than the bare one, by the electrons' coupling to vibrations and spins.", "at_the_fermi_level_per_ev_and_atom": 0.42}, "run_times": ["r²SCAN ground state and Kubo–Greenwood sums in our DFT code (100 atoms): 106 s on 16 vCPUs (AMD EPYC)."]}